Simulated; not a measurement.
{"formula": "Mg3In2Se6", "space_group": "R3", "property": "electronic permittivity and Born charges", "method": {"name": "HSE06 perturbation theory, with the ions held, on the structure from r²SCAN+rVV10", "program": "dft", "known_error": "In our tests of HSE06 on 19 crystals without moments, the electronic permittivity was typically 2% from the measured one, and at worst 35% too low."}, "notes": ["Those differ slightly, which adds to the error of any difference between the runs, and can by itself fail a check.", "The indices and the reflectance, at normal incidence, hold well below the gap and above the vibrations, and the polarisability is by Clausius and Mossotti's relation. A single permittivity is a mean over directions, and the single index and the reflectance follow from the mean electronic permittivity. The principal indices are listed lowest first, and the birefringence is their spread.", "Tensors have x along a and y in the plane of a and b, and a Born tensor is that of the atom at its site's listed position, with a row for each direction of the field. An element's sites are numbered in the structure's order.", "The structure's stability wasn't tested in HSE06.", "The remaining notes are on the crystal's structure and ground state.", "The gap in r²SCAN+rVV10 is typically 20 to 30% too narrow, by our tests."], "caution": "Some of these results are doubtful; see the notes after them.", "structure": {"cell": {"a": 7.226, "c": 20.198}, "sites": [["Mg", "9b", 0.0021, 0.3171, 0], ["In", "3a", 0, 0, 0.1636], ["In", "3a", 0, 0, 0.4993], ["Se", "3a", 0, 0, 0.2941], ["Se", "3a", 0, 0, 0.6287], ["Se", "3a", 0, 0, 0.9525], ["Se", "9b", 0.0223, 0.3542, 0.4614]], "relaxed_in": "r²SCAN+rVV10", "starting_structure": "a calculated one, made by putting other elements into a structure from the Materials Project or the Crystallography Open Database and relaxing it with the learned potential PET-OMat"}, "values": {"electronic_permittivity": 5.2, "refractive_index": 2.28, "principal_refractive_indices": [2.275, 2.281, 2.281], "birefringence": 0.006, "reflectance_below_the_gap": 0.152, "electronic_polarisability_Å3_per_formula_unit": 42.4, "electronic_permittivity_tensor": [[5.2, 0, 0], [0, 5.2, 0], [0, 0, 5.18]], "born_charges_e": [{"site": "Mg", "mean": 1.91, "tensor": [[1.83, -0.03, 0.29], [-0.05, 1.84, 0.02], [0.12, -0.28, 2.06]]}, {"site": "In1", "mean": 2.76, "tensor": [[2.78, 0.61, 0], [-0.61, 2.78, 0], [0, 0, 2.73]]}, {"site": "In2", "mean": 2.73, "tensor": [[2.77, -0.61, 0], [0.61, 2.77, 0], [0, 0, 2.66]]}, {"site": "Se1", "mean": -1.96, "tensor": [[-1.76, -0.01, 0], [0.01, -1.76, 0], [0, 0, -2.35]]}, {"site": "Se2", "mean": -1.95, "tensor": [[-1.81, 0.05, 0], [-0.05, -1.81, 0], [0, 0, -2.23]]}, {"site": "Se3", "mean": -1.78, "tensor": [[-1.96, -0.06, 0], [0.06, -1.96, 0], [0, 0, -1.41]]}, {"site": "Se4", "mean": -1.85, "tensor": [[-2.18, 0.6, 0.17], [0.61, -1.5, 0.4], [0.15, 0.26, -1.86]]}]}, "ground_state": {"method": "r²SCAN+rVV10", "program": "dft", "energy_above_hull_meV_per_atom": 39, "magnetic_order": "none"}, "notes_on_the_results": {"notes": ["The field's k-mesh was a little too coarse. So HSE06's response is corrected by two thirds of the change that r²SCAN shows from that mesh to a converged one, since HSE06's electronic permittivity changed by about that share in our tests. Uncorrected, the mean electronic permittivity is 5.04."]}, "run_times": {"this_property": ["HSE06 single point (11 atoms, 16 k-points): 15 s on 16 vCPUs (AMD EPYC).", "HSE06 DFPT permittivity and Born charges with their ground state (11 atoms, 16 k-points): 10 min on 16 vCPUs (AMD EPYC).", "r²SCAN DFPT permittivity and Born charges with their ground state (11 atoms, 16 k-points): 1.8 min on 4 vCPUs (AMD EPYC).", "r²SCAN DFPT permittivity and Born charges with their ground state (11 atoms, 4×4×4 k-mesh, further k-points of its own for the field's response): 4.0 min on 4 vCPUs (AMD EPYC).", "Together these used 3.2 vCPU-hours."]}}